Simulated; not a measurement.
{"formula": "AgMo3O6(PO4)2", "space_group": "P2_1/m", "property": "band gap", "method": {"name": "HSE06, without phonons or spin–orbit coupling", "program": "dft", "known_error": "In our one test on a magnet of a 4d or 5d metal HSE06's gap was about 2 eV wider than the measured one, and in 44 magnetic insulators of 3d metals it missed by 0.7 eV on average."}, "notes": ["Those differ slightly, which adds to the error of any difference between the runs, and can by itself fail a check.", "The least direct gap is taken within one spin.", "HSE06's band edges were sought on its k-mesh, at points where the ground state's bands lie at or near their edges, and where its own levels pointed to a narrower gap. So a place that symmetry doesn't fix is usually taken from those bands, and is only rough.", "An atomic sphere holds only a third to three quarters of a 4d or 5d ion's spin.", "Coordinates of k are in the reciprocal axes of the conventional cell.", "The remaining notes are on the crystal's structure and ground state.", "The gap in r²SCAN+U may be too narrow, but a U on Mo or W can also open a gap in a crystal that is really a metal.", "r²SCAN+U can choose the wrong magnetic order, or give one to a crystal that really has none.", "A U can give moments to a compound with one d electron that really has none, as it does the metal SrVO₃, and VO₂, whose ions really pair."], "caution": "Some of these results are doubtful; see the notes after them.", "structure": {"cell": {"a": 8.147, "b": 6.404, "c": 10.541, "beta": 110.93}, "sites": [["Ag", "2e", -0.016, 0.25, 0.2333], ["Mo", "2e", 0.3292, 0.25, 0.8765], ["Mo", "2e", 0.7485, 0.25, 0.5059], ["Mo", "2e", 0.7647, 0.25, 0.8289], ["P", "2e", 0.3435, 0.25, 0.5607], ["P", "2e", 0.3775, 0.25, 0.1999], ["O", "2e", 0.2747, 0.25, 0.6782], ["O", "2e", 0.4452, 0.25, 0.0814], ["O", "2e", 0.5332, 0.25, 0.3329], ["O", "2e", 0.5443, 0.25, 0.6139], ["O", "2e", 0.5696, 0.25, 0.8836], ["O", "2e", 0.8736, 0.25, 0.7022], ["O", "2e", 0.9026, 0.25, 0.4345], ["O", "2e", 0.9369, 0.25, 0.9756], ["O", "4f", 0.2079, 0.0307, 0.8709], ["O", "4f", 0.2581, 0.06, 0.1906], ["O", "4f", 0.2693, 0.0594, 0.4706]], "relaxed_in": "r²SCAN+U (U = 2.7 eV on Mo)", "starting_structure": "a measured one from the Crystallography Open Database"}, "values": {"band_gap_eV": 2.07, "gap_type": "between opposite spins", "valence_top_at": "near k = (0.05, 0, 0.38)", "conduction_bottom_at": "near k = (0, 0.46, 0.08)", "least_direct_gap_eV": 2.35, "least_direct_gap_at": "Γ", "sizes_of_the_largest_moments_within_atomic_spheres_μB": {"Mo": 0.39}}, "ground_state": {"method": "r²SCAN+U", "program": "dft", "energy_above_hull_meV_per_atom": 4, "band_gap_eV": 1.76, "magnetic_order": "ferromagnetic", "kind_of_order_is_decided_in_this_method": false}, "notes_on_the_results": {"notes": ["The valence top is in the majority spin, and the conduction bottom in the other.", "HSE06 can hold up moments and open a false gap in a compound of a 4d or 5d metal that is really a metal, as many ruthenates and molybdates are.", "The remaining notes are on the crystal's structure and ground state.", "The magnetic order is undecided, since the lowest states are too close to rank with confidence.", "The gap depends on the order: in r²SCAN+U and on the same k-points, another state, with opposed spins and no net moment, has a gap that is 0.16 eV wider."]}, "run_times": {"this_property": ["HSE06 single point with band energies (40 atoms, 18 k-points, bands at 3 k-points, spin-polarised): 77 s on 32 vCPUs (AMD EPYC).", "PBEsol+U single point, 2 runs (40 atoms, 9 k-points, spin-polarised): 16 to 17 s each on 4 vCPUs (AMD EPYC).", "PBEsol+U search for the lowest filling of the orbitals (40 atoms, 9 k-points, spin-polarised, light settings): 85 s on 4 vCPUs (AMD EPYC).", "HSE06 single point with band energies (40 atoms, 18 k-points, bands at 3 k-points, spin-polarised): 6.2 min on 32 vCPUs (AMD EPYC).", "Together these used 4.1 vCPU-hours."]}}